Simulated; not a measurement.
{"material": "amorphous Zn₀.₈Ta₀.₂O₁.₃ on Si", "family": "amorphous insulators on silicon, germanium and other cubic channels", "design": {"channel": "Si", "host": "Zn", "guest": "Ta", "share": 0.2, "nitrogen": 0}, "what": "one periodic stack of amorphous Zn₀.₈Ta₀.₂O₁.₃ and Si(001), with two interfaces", "formula": "Ta12Zn48O94Si88", "method": "A stack is periodic, with two abrupt interfaces on Si(001), and has no native oxide, interlayer, hydrogen or fixed charge. The insulator has just enough extra anions to take the electrons of the faces' cut bonds. The insulator was melted and quenched between the faces by the learned potential PET-MAD, with every mass set to 25 u, under restraints that keep the channel whole, its back bonds free of anions, the anions apart and the film unpolarised. Then r²SCAN relaxed it for up to about eight steps at one k-point, with the channel's inner planes held, and lined up the two sides by the potentials at their atoms. The insulator's edges are medians over 6 cells of the glass alone, which PET-MAD quenched and r²SCAN relaxed. They are from PBE0 with 1/ε∞ of exact exchange, in one snapshot of PET-MAD's zero-point and 300 K vibrations. The channel's edges are HSE06's at r²SCAN's lattice, with the valence edge raised as spin–orbit coupling raises r²SCAN's. The code is our DFT code, but for the channel's lattice and spin–orbit shift and the glass's ε∞, which are VASP's.", "check_against_measurements": {"summary": "This method failed its check, against internal photoemission from one group on 12 channels and photoemission from seven groups on silicon. Between channels, a change in the insulator's conduction edge over the channel's valence edge was 0.68 eV off (root mean square), where 0.5 was allowed and predicting no change gives 0.70. A change of insulator was 0.69 eV off for electrons, against 0.64, and 0.87 for holes, against 0.92. Without silica, both were about twice as far off as predicting no change. Against internal photoemission, the conduction edges of insulators other than silica lay 0.5 eV too low on silicon, on average, and 0.5 eV too high on germanium. Barriers for holes were 0.7 eV too high on average, and Al₂O₃'s and HfO₂'s on silicon 0.9 to 2.3 eV too high. Nine of the alloy channels weren't compared, SiGe among them. The channel's gap, which the barrier for electrons subtracts, is unchecked, as are the density, the permittivity and the bonds.", "properties": {}}, "caveats": ["The potential feels no long-range field, and it sets where the ions near the interface end up, and so the interface's dipole. Melting eight pairs again in r²SCAN moved their mean barriers by up to 0.7 eV, and the standard errors leave that out.", "A stack has a gap if r²SCAN gives it over 0.3 eV at its one k-point. The others are averaged in, and the mean is unsound if they are the majority.", "By our own rule, a cell is partly crystallised if its cations' strongest Bragg peak is over half a perfect crystal's. Glassy ones have 0.15 to 0.4 of it, and some lie between.", "The hybrid's gaps of these glasses can miss those of real films by about 2 eV either way. Silica's is 9.9 eV against a measured 8.9 (Afanas'ev and Stesmans, 2000)."], "this_stack": {"electron_barrier_ev": -0.419, "hole_barrier_ev": 3.568, "r2scan_gap_at_one_k_point_ev": 0.098}, "mean_of_all_stacks": {"electron_barrier_ev": 0.044, "hole_barrier_ev": 3.104, "percent_with_a_gap": 80.0}, "partly_crystallised": false, "strongest_bragg_peak_of_the_cations": 0.221, "mean_atom_of_the_channel_faces": {"bonds_to_insulator_anions": 2.062, "bonds_to_insulator_cations": 0.0, "bonds_along_the_face": 0.0, "share_with_under_four_bonds": 0.0}, "largest_force_left_ev_angstrom": 0.269, "quench_ps": 15.0, "structure_from_learned_potential": {"lattice_angstrom": [[10.88, 0.0, 0.0], [0.0, 10.88, 0.0], [0.0, 0.0, 33.295]], "sites_fractional": [["Si", 0.9657, 0.9706, 0.4082], ["Si", 0.2775, 0.2662, 0.4049], ["Si", 0.0369, 0.5184, 0.4097], ["Si", 0.2348, 0.7377, 0.4099], ["Si", 0.5308, 0.0193, 0.4141], ["Si", 0.7373, 0.2311, 0.4083], ["Si", 0.4795, 0.4779, 0.4115], ["Si", 0.767, 0.7586, 0.4039], ["Si", 0.1318, 0.3745, 0.3665], ["Si", 0.3843, 0.1171, 0.3694], ["Si", 0.1228, 0.8748, 0.3691], ["Si", 0.3774, 0.6265, 0.37], ["Si", 0.6263, 0.3754, 0.3699], ["Si", 0.8715, 0.1201, 0.3663], ["Si", 0.6237, 0.8756, 0.3682], ["Si", 0.8836, 0.6166, 0.3682], ["Si", 0.0001, 0.2491, 0.3276], ["Si", 0.2501, 0.9997, 0.3284], ["Si", 0.0014, 0.7492, 0.3269], ["Si", 0.254, 0.5034, 0.3266], ["Si", 0.5019, 0.2498, 0.3277], ["Si", 0.7471, 0.9982, 0.3258], ["Si", 0.4993, 0.75, 0.3279], ["Si", 0.7505, 0.4984, 0.328], ["Si", 0.125, 0.125, 0.2859], ["Si", 0.375, 0.375, 0.2859], ["Si", 0.125, 0.625, 0.2859], ["Si", 0.375, 0.875, 0.2859], ["Si", 0.625, 0.125, 0.2859], ["Si", 0.875, 0.375, 0.2859], ["Si", 0.625, 0.625, 0.2859], ["Si", 0.875, 0.875, 0.2859], ["Si", 0.0, 0.0, 0.2451], ["Si", 0.25, 0.25, 0.2451], ["Si", 0.0, 0.5, 0.2451], ["Si", 0.25, 0.75, 0.2451], ["Si", 0.5, 0.0, 0.2451], ["Si", 0.75, 0.25, 0.2451], ["Si", 0.5, 0.5, 0.2451], ["Si", 0.75, 0.75, 0.2451], ["Si", 0.125, 0.375, 0.2042], ["Si", 0.375, 0.125, 0.2042], ["Si", 0.125, 0.875, 0.2042], ["Si", 0.375, 0.625, 0.2042], ["Si", 0.625, 0.375, 0.2042], ["Si", 0.875, 0.125, 0.2042], ["Si", 0.625, 0.875, 0.2042], ["Si", 0.875, 0.625, 0.2042], ["Si", 0.0, 0.25, 0.1634], ["Si", 0.25, 0.0, 0.1634], ["Si", 0.0, 0.75, 0.1634], ["Si", 0.25, 0.5, 0.1634], ["Si", 0.5, 0.25, 0.1634], ["Si", 0.75, 0.0, 0.1634], ["Si", 0.5, 0.75, 0.1634], ["Si", 0.75, 0.5, 0.1634], ["Si", 0.125, 0.125, 0.1225], ["Si", 0.375, 0.375, 0.1225], ["Si", 0.125, 0.625, 0.1225], ["Si", 0.375, 0.875, 0.1225], ["Si", 0.625, 0.125, 0.1225], ["Si", 0.875, 0.375, 0.1225], ["Si", 0.625, 0.625, 0.1225], ["Si", 0.875, 0.875, 0.1225], ["Si", 0.9956, 0.0108, 0.0818], ["Si", 0.2464, 0.2526, 0.0814], ["Si", 0.0038, 0.497, 0.0798], ["Si", 0.2522, 0.7451, 0.0822], ["Si", 0.4995, 0.0006, 0.0803], ["Si", 0.7518, 0.2489, 0.0802], ["Si", 0.4984, 0.5057, 0.0814], ["Si", 0.749, 0.7463, 0.081], ["Si", 0.1218, 0.3653, 0.0381], ["Si", 0.3711, 0.1295, 0.0402], ["Si", 0.1252, 0.88, 0.0473], ["Si", 0.3713, 0.6219, 0.0374], ["Si", 0.6281, 0.3829, 0.0426], ["Si", 0.8797, 0.133, 0.0347], ["Si", 0.6201, 0.8665, 0.0395], ["Si", 0.8738, 0.6214, 0.0394], ["Si", 0.929, 0.26, 0.9743], ["Si", 0.255, 0.9833, 0.0031], ["Si", 0.9883, 0.7743, 0.0071], ["Si", 0.2683, 0.4672, 0.9978], ["Si", 0.4853, 0.2765, 0.0039], ["Si", 0.7741, 0.9669, 0.0032], ["Si", 0.4665, 0.7752, 0.996], ["Si", 0.7633, 0.484, 0.997], ["O", 0.3135, 0.9681, 0.7006], ["Zn", 0.6205, 0.7393, 0.8424], ["O", 0.5337, 0.0204, 0.5565], ["Ta", 0.101, 0.8546, 0.9208], ["Zn", 0.4038, 0.3624, 0.6997], ["O", 0.5098, 0.0405, 0.913], ["O", 0.8068, 0.1007, 0.6887], ["Ta", 0.1135, 0.5337, 0.8143], ["Zn", 0.6455, 0.4758, 0.7159], ["O", 0.5729, 0.7742, 0.5063], ["O", 0.7579, 0.5644, 0.609], ["O", 0.0581, 0.0353, 0.6561], ["O", 0.7442, 0.5144, 0.8606], ["O", 0.2173, 0.2147, 0.4457], ["O", 0.1282, 0.4511, 0.8606], ["Zn", 0.5519, 0.7227, 0.661], ["Zn", 0.7653, 0.1471, 0.5675], ["Zn", 0.0301, 0.1925, 0.6285], ["O", 0.621, 0.2762, 0.8906], ["O", 0.3639, 0.9192, 0.7791], ["O", 0.8824, 0.8694, 0.9911], ["O", 0.0534, 0.2716, 0.9429], ["Zn", 0.1722, 0.8613, 0.5425], ["Zn", 0.2317, 0.9936, 0.6472], ["Ta", 0.6482, 0.1243, 0.927], ["Zn", 0.412, 0.8315, 0.4866], ["O", 0.4841, 0.1174, 0.8283], ["Zn", 0.9676, 0.0196, 0.7067], ["O", 0.9975, 0.4681, 0.5506], ["O", 0.8082, 0.2823, 0.4465], ["Ta", 0.8446, 0.6476, 0.6492], ["Zn", 0.6718, 0.4717, 0.8087], ["O", 0.5351, 0.5448, 0.5419], ["O", 0.9357, 0.0981, 0.5855], ["O", 0.0121, 0.7541, 0.8861], ["O", 0.7599, 0.0873, 0.5149], ["O", 0.7732, 0.5694, 0.5104], ["Zn", 0.6134, 0.0037, 0.5054], ["O", 0.9554, 0.6118, 0.8206], ["Zn", 0.2726, 0.1225, 0.8339], ["O", 0.4542, 0.3551, 0.5862], ["O", 0.9207, 0.9125, 0.8204], ["O", 0.1549, 0.2654, 0.5938], ["Ta", 0.5947, 0.4481, 0.5967], ["O", 0.1835, 0.0081, 0.9597], ["Ta", 0.6293, 0.6237, 0.4892], ["Zn", 0.4087, 0.4354, 0.5268], ["O", 0.3751, 0.3725, 0.4197], ["O", 0.6967, 0.6393, 0.6854], ["Zn", 0.8747, 0.4297, 0.5858], ["O", 0.2521, 0.5964, 0.6895], ["O", 0.4366, 0.3725, 0.8334], ["Zn", 0.329, 0.6482, 0.9293], ["O", 0.0007, 0.1841, 0.843], ["O", 0.068, 0.078, 0.7508], ["Zn", 0.4768, 0.2689, 0.7854], ["O", 0.6996, 0.6865, 0.4405], ["O", 0.6331, 0.1274, 0.4211], ["Zn", 0.0806, 0.1541, 0.5532], ["Zn", 0.4397, 0.879, 0.9084], ["Zn", 0.084, 0.5729, 0.689], ["O", 0.7569, 0.0745, 0.8777], ["O", 0.715, 0.3517, 0.5721], ["O", 0.8839, 0.3961, 0.9873], ["O", 0.2983, 0.1956, 0.7768], ["O", 0.6494, 0.8521, 0.7951], ["O", 0.2851, 0.197, 0.8851], ["Zn", 0.145, 0.0853, 0.4767], ["Zn", 0.5413, 0.0246, 0.6139], ["O", 0.5831, 0.9091, 0.6585], ["O", 0.9998, 0.9909, 0.9056], ["Ta", 0.999, 0.0592, 0.8053], ["O", 0.2856, 0.7987, 0.4501], ["O", 0.0472, 0.8188, 0.5763], ["Ta", 0.7565, 0.2496, 0.6596], ["O", 0.2632, 0.8181, 0.9069], ["Zn", 0.6829, 0.4322, 0.9092], ["Zn", 0.7077, 0.1897, 0.8383], ["Zn", 0.189, 0.1579, 0.9294], ["O", 0.0065, 0.5967, 0.6341], ["Zn", 0.9658, 0.9373, 0.6086], ["Ta", 0.5091, 0.961, 0.8041], ["Zn", 0.2172, 0.827, 0.8013], ["O", 0.1722, 0.7844, 0.7448], ["O", 0.8423, 0.8657, 0.7242], ["O", 0.2164, 0.8069, 0.6487], ["Ta", 0.8804, 0.6261, 0.8726], ["O", 0.7478, 0.5456, 0.7618], ["O", 0.8956, 0.3157, 0.6361], ["Zn", 0.1314, 0.6968, 0.6063], ["Zn", 0.7918, 0.9286, 0.7759], ["Zn", 0.9345, 0.1579, 0.8959], ["Zn", 0.8487, 0.916, 0.8753], ["Zn", 0.3262, 0.2455, 0.6122], ["Zn", 0.3635, 0.0118, 0.5546], ["O", 0.1328, 0.6303, 0.4195], ["Zn", 0.1354, 0.3441, 0.4792], ["O", 0.162, 0.9888, 0.8205], ["O", 0.4993, 0.9751, 0.46], ["O", 0.9193, 0.5844, 0.7039], ["O", 0.8287, 0.2148, 0.9396], ["O", 0.8651, 0.8624, 0.4195], ["O", 0.0137, 0.457, 0.4539], ["Zn", 0.4053, 0.6709, 0.5695], ["O", 0.8489, 0.8166, 0.6389], ["O", 0.2537, 0.5768, 0.5893], ["Zn", 0.4492, 0.2486, 0.8773], ["O", 0.5695, 0.2185, 0.9682], ["O", 0.4768, 0.7404, 0.948], ["O", 0.2526, 0.3984, 0.5169], ["O", 0.3787, 0.3686, 0.9847], ["O", 0.5725, 0.0514, 0.7521], ["Zn", 0.4955, 0.9548, 0.7091], ["O", 0.6909, 0.5185, 0.9566], ["O", 0.0424, 0.4217, 0.7703], ["O", 0.2661, 0.4732, 0.7874], ["O", 0.2199, 0.5258, 0.9546], ["Ta", 0.3875, 0.5367, 0.8306], ["O", 0.6628, 0.2953, 0.7973], ["O", 0.2053, 0.0325, 0.5289], ["Zn", 0.1613, 0.4312, 0.566], ["O", 0.6806, 0.1446, 0.6212], ["O", 0.8349, 0.1044, 0.7823], ["O", 0.3043, 0.3553, 0.6583], ["O", 0.9392, 0.5309, 0.9132], ["Zn", 0.7963, 0.6981, 0.7375], ["O", 0.5183, 0.5194, 0.4578], ["O", 0.6274, 0.3801, 0.651], ["O", 0.4487, 0.7594, 0.7078], ["O", 0.0727, 0.7555, 0.9662], ["Zn", 0.9225, 0.4929, 0.5004], ["Zn", 0.8863, 0.4425, 0.7441], ["O", 0.4871, 0.8617, 0.8518], ["Zn", 0.7503, 0.9285, 0.6765], ["O", 0.7694, 0.326, 0.7147], ["O", 0.5358, 0.6056, 0.8138], ["O", 0.4937, 0.6028, 0.6211], ["O", 0.5107, 0.3804, 0.7386], ["Zn", 0.1837, 0.3189, 0.7693], ["Zn", 0.8795, 0.1594, 0.4809], ["Ta", 0.2776, 0.7729, 0.7013], ["O", 0.7168, 0.9994, 0.9594], ["O", 0.3886, 0.5641, 0.884], ["O", 0.3653, 0.8868, 0.9928], ["O", 0.9998, 0.0296, 0.4511], ["Zn", 0.2481, 0.0446, 0.7481], ["O", 0.3414, 0.8131, 0.5421], ["O", 0.2308, 0.665, 0.8249], ["Zn", 0.7089, 0.1856, 0.75], ["Zn", 0.3276, 0.5227, 0.6391], ["Zn", 0.0921, 0.4466, 0.9213], ["O", 0.0318, 0.2194, 0.5033], ["O", 0.7622, 0.7597, 0.8777], ["O", 0.3557, 0.0691, 0.6143]]}, "structure_after_r2scan": {"lattice_angstrom": [[10.88, 0.0, 0.0], [0.0, 10.88, 0.0], [0.0, 0.0, 33.295]], "sites_fractional": [["Si", 0.9641, 0.9642, 0.408], ["Si", 0.2785, 0.2675, 0.4041], ["Si", 0.0356, 0.5173, 0.4067], ["Si", 0.2316, 0.734, 0.4096], ["Si", 0.5321, 0.0189, 0.4142], ["Si", 0.736, 0.2331, 0.4116], ["Si", 0.4765, 0.4797, 0.4087], ["Si", 0.7659, 0.7548, 0.4032], ["Si", 0.1335, 0.374, 0.3653], ["Si", 0.3857, 0.1168, 0.37], ["Si", 0.1224, 0.8735, 0.3693], ["Si", 0.3755, 0.6285, 0.3691], ["Si", 0.6286, 0.3758, 0.371], ["Si", 0.8722, 0.1224, 0.3691], ["Si", 0.6239, 0.8752, 0.3687], ["Si", 0.8831, 0.6165, 0.3671], ["Si", 0.9995, 0.2481, 0.3276], ["Si", 0.2503, 0.9997, 0.3285], ["Si", 0.0013, 0.7495, 0.3264], ["Si", 0.2543, 0.5031, 0.3258], ["Si", 0.5028, 0.2498, 0.328], ["Si", 0.7485, 0.0001, 0.3267], ["Si", 0.5, 0.7511, 0.3274], ["Si", 0.7502, 0.4981, 0.3274], ["Si", 0.125, 0.125, 0.2859], ["Si", 0.375, 0.375, 0.2859], ["Si", 0.125, 0.625, 0.2859], ["Si", 0.375, 0.875, 0.2859], ["Si", 0.625, 0.125, 0.2859], ["Si", 0.875, 0.375, 0.2859], ["Si", 0.625, 0.625, 0.2859], ["Si", 0.875, 0.875, 0.2859], ["Si", 0.0, 0.0, 0.2451], ["Si", 0.25, 0.25, 0.2451], ["Si", 0.0, 0.5, 0.2451], ["Si", 0.25, 0.75, 0.2451], ["Si", 0.5, 0.0, 0.2451], ["Si", 0.75, 0.25, 0.2451], ["Si", 0.5, 0.5, 0.2451], ["Si", 0.75, 0.75, 0.2451], ["Si", 0.125, 0.375, 0.2042], ["Si", 0.375, 0.125, 0.2042], ["Si", 0.125, 0.875, 0.2042], ["Si", 0.375, 0.625, 0.2042], ["Si", 0.625, 0.375, 0.2042], ["Si", 0.875, 0.125, 0.2042], ["Si", 0.625, 0.875, 0.2042], ["Si", 0.875, 0.625, 0.2042], ["Si", 0.0, 0.25, 0.1634], ["Si", 0.25, 0.0, 0.1634], ["Si", 0.0, 0.75, 0.1634], ["Si", 0.25, 0.5, 0.1634], ["Si", 0.5, 0.25, 0.1634], ["Si", 0.75, 0.0, 0.1634], ["Si", 0.5, 0.75, 0.1634], ["Si", 0.75, 0.5, 0.1634], ["Si", 0.125, 0.125, 0.1225], ["Si", 0.375, 0.375, 0.1225], ["Si", 0.125, 0.625, 0.1225], ["Si", 0.375, 0.875, 0.1225], ["Si", 0.625, 0.125, 0.1225], ["Si", 0.875, 0.375, 0.1225], ["Si", 0.625, 0.625, 0.1225], ["Si", 0.875, 0.875, 0.1225], ["Si", 0.9954, 0.0111, 0.0816], ["Si", 0.2453, 0.2535, 0.082], ["Si", 0.0036, 0.4958, 0.0798], ["Si", 0.2526, 0.7441, 0.0828], ["Si", 0.4995, 0.999, 0.0805], ["Si", 0.7511, 0.2492, 0.0803], ["Si", 0.4976, 0.5056, 0.0816], ["Si", 0.7487, 0.7459, 0.0811], ["Si", 0.1146, 0.3579, 0.038], ["Si", 0.3669, 0.1264, 0.0415], ["Si", 0.1229, 0.8757, 0.0484], ["Si", 0.3672, 0.6189, 0.0374], ["Si", 0.6242, 0.3804, 0.0428], ["Si", 0.8753, 0.1313, 0.0342], ["Si", 0.6174, 0.8624, 0.0393], ["Si", 0.8716, 0.6193, 0.0393], ["Si", 0.9168, 0.2558, 0.974], ["Si", 0.2533, 0.9783, 0.0051], ["Si", 0.9859, 0.7728, 0.0078], ["Si", 0.2631, 0.4617, 0.0002], ["Si", 0.4791, 0.2727, 0.0057], ["Si", 0.7721, 0.964, 0.0047], ["Si", 0.4618, 0.7706, 0.9967], ["Si", 0.7568, 0.4833, 0.9974], ["O", 0.2999, 0.9683, 0.7006], ["Zn", 0.5958, 0.7299, 0.8427], ["O", 0.5219, 0.0111, 0.5554], ["Ta", 0.0894, 0.8599, 0.9223], ["Zn", 0.3789, 0.3554, 0.6988], ["O", 0.5002, 0.0279, 0.9149], ["O", 0.7994, 0.0959, 0.6829], ["Ta", 0.0945, 0.5219, 0.8146], ["Zn", 0.6264, 0.4623, 0.7116], ["O", 0.5824, 0.7762, 0.5072], ["O", 0.7415, 0.5714, 0.6039], ["O", 0.0513, 0.0529, 0.6526], ["O", 0.7365, 0.5011, 0.8622], ["O", 0.2192, 0.2176, 0.4457], ["O", 0.1135, 0.4432, 0.8613], ["Zn", 0.5359, 0.7202, 0.6583], ["Zn", 0.7496, 0.153, 0.5652], ["Zn", 0.0155, 0.2077, 0.6229], ["O", 0.6017, 0.2671, 0.8923], ["O", 0.3524, 0.91, 0.7789], ["O", 0.8842, 0.8719, 0.9907], ["O", 0.0408, 0.27, 0.9436], ["Zn", 0.1638, 0.8599, 0.5381], ["Zn", 0.2208, 0.9987, 0.6467], ["Ta", 0.6365, 0.1144, 0.9291], ["Zn", 0.4107, 0.8291, 0.4857], ["O", 0.4881, 0.1106, 0.8296], ["Zn", 0.9651, 0.0808, 0.7026], ["O", 0.975, 0.4367, 0.5392], ["O", 0.7973, 0.2803, 0.4537], ["Ta", 0.8271, 0.6467, 0.6462], ["Zn", 0.6622, 0.4651, 0.8095], ["O", 0.5164, 0.5431, 0.5389], ["O", 0.9231, 0.1045, 0.5823], ["O", 0.9721, 0.777, 0.889], ["O", 0.7523, 0.0723, 0.5152], ["O", 0.7628, 0.5417, 0.5096], ["Zn", 0.6127, 0.9757, 0.507], ["O", 0.9429, 0.6101, 0.8242], ["Zn", 0.245, 0.1194, 0.8341], ["O", 0.4373, 0.3486, 0.5889], ["O", 0.9034, 0.919, 0.8177], ["O", 0.1436, 0.2719, 0.5883], ["Ta", 0.5695, 0.446, 0.5934], ["O", 0.1762, 0.9983, 0.9625], ["Ta", 0.6297, 0.6222, 0.4893], ["Zn", 0.3972, 0.4615, 0.5007], ["O", 0.3746, 0.375, 0.421], ["O", 0.6785, 0.6293, 0.6814], ["Zn", 0.8383, 0.4649, 0.5688], ["O", 0.2315, 0.5978, 0.687], ["O", 0.4199, 0.3641, 0.8364], ["Zn", 0.318, 0.6401, 0.9319], ["O", 0.9777, 0.1843, 0.8391], ["O", 0.0662, 0.1159, 0.7482], ["Zn", 0.4584, 0.2701, 0.7862], ["O", 0.7006, 0.6802, 0.4409], ["O", 0.6329, 0.1278, 0.4237], ["Zn", 0.0678, 0.1575, 0.5492], ["Zn", 0.4226, 0.871, 0.9089], ["Zn", 0.0645, 0.5687, 0.6855], ["O", 0.745, 0.0654, 0.8778], ["O", 0.6935, 0.3497, 0.5696], ["O", 0.8746, 0.393, 0.987], ["O", 0.2888, 0.1911, 0.7795], ["O", 0.6389, 0.8518, 0.7982], ["O", 0.2693, 0.177, 0.8856], ["Zn", 0.1438, 0.0876, 0.4738], ["Zn", 0.5305, 0.0205, 0.6127], ["O", 0.5712, 0.9057, 0.6573], ["O", 0.0212, 0.0143, 0.9051], ["Ta", 0.9803, 0.0647, 0.8006], ["O", 0.2822, 0.791, 0.4508], ["O", 0.039, 0.829, 0.574], ["Ta", 0.7417, 0.251, 0.6565], ["O", 0.2442, 0.8125, 0.9056], ["Zn", 0.6757, 0.4171, 0.9116], ["Zn", 0.667, 0.1818, 0.8415], ["Zn", 0.1566, 0.1405, 0.9274], ["O", 0.991, 0.6025, 0.6313], ["Zn", 0.9536, 0.9453, 0.6064], ["Ta", 0.4969, 0.9544, 0.8045], ["Zn", 0.203, 0.8192, 0.7991], ["O", 0.1546, 0.786, 0.7425], ["O", 0.8046, 0.8413, 0.7228], ["O", 0.1989, 0.8127, 0.6475], ["Ta", 0.862, 0.6237, 0.8749], ["O", 0.7272, 0.5295, 0.7595], ["O", 0.8823, 0.3181, 0.6372], ["Zn", 0.1158, 0.7054, 0.6049], ["Zn", 0.7765, 0.9211, 0.7719], ["Zn", 0.9113, 0.1537, 0.8929], ["Zn", 0.828, 0.9029, 0.8708], ["Zn", 0.3061, 0.2441, 0.6104], ["Zn", 0.3526, 0.0143, 0.5531], ["O", 0.1312, 0.626, 0.4202], ["Zn", 0.1276, 0.349, 0.4762], ["O", 0.1436, 0.9878, 0.8121], ["O", 0.4975, 0.9685, 0.4594], ["O", 0.8994, 0.5694, 0.7001], ["O", 0.815, 0.2158, 0.9382], ["O", 0.8617, 0.8586, 0.4203], ["O", 0.0028, 0.4481, 0.4485], ["Zn", 0.3832, 0.6586, 0.5661], ["O", 0.8367, 0.8162, 0.6365], ["O", 0.2294, 0.577, 0.5878], ["Zn", 0.4288, 0.2387, 0.88], ["O", 0.5604, 0.2111, 0.9694], ["O", 0.4644, 0.734, 0.9481], ["O", 0.2438, 0.4163, 0.5124], ["O", 0.3757, 0.3663, 0.9857], ["O", 0.5582, 0.0428, 0.7512], ["Zn", 0.4827, 0.9475, 0.7078], ["O", 0.6857, 0.5167, 0.9563], ["O", 0.0207, 0.4136, 0.7706], ["O", 0.2476, 0.4556, 0.7888], ["O", 0.2122, 0.5175, 0.9563], ["Ta", 0.3693, 0.5274, 0.8304], ["O", 0.6466, 0.2883, 0.7978], ["O", 0.197, 0.0335, 0.5272], ["Zn", 0.1401, 0.4384, 0.5597], ["O", 0.6641, 0.1452, 0.6187], ["O", 0.8308, 0.0962, 0.7702], ["O", 0.2769, 0.3531, 0.6579], ["O", 0.9355, 0.5395, 0.9151], ["Zn", 0.768, 0.68, 0.7352], ["O", 0.5085, 0.5234, 0.4575], ["O", 0.6149, 0.3841, 0.6496], ["O", 0.4314, 0.7556, 0.7054], ["O", 0.0682, 0.7521, 0.9663], ["Zn", 0.8802, 0.4104, 0.4882], ["Zn", 0.8687, 0.4307, 0.7412], ["O", 0.4659, 0.8554, 0.8517], ["Zn", 0.7425, 0.9252, 0.6753], ["O", 0.7496, 0.3131, 0.7135], ["O", 0.5199, 0.5938, 0.8134], ["O", 0.4723, 0.5983, 0.6193], ["O", 0.4911, 0.3685, 0.7364], ["Zn", 0.1592, 0.302, 0.7681], ["Zn", 0.8758, 0.1298, 0.4806], ["Ta", 0.2602, 0.7731, 0.6994], ["O", 0.7132, 0.9948, 0.9605], ["O", 0.3666, 0.5669, 0.8827], ["O", 0.3658, 0.8866, 0.9928], ["O", 0.9988, 0.0156, 0.4525], ["Zn", 0.2399, 0.041, 0.7495], ["O", 0.3317, 0.806, 0.5393], ["O", 0.2124, 0.6557, 0.8215], ["Zn", 0.6859, 0.1822, 0.7503], ["Zn", 0.3054, 0.5182, 0.6368], ["Zn", 0.0807, 0.4425, 0.9242], ["O", 0.0225, 0.2174, 0.4983], ["O", 0.7349, 0.7505, 0.8771], ["O", 0.345, 0.0694, 0.613]]}, "definitions": "The barrier for holes is the channel's valence edge less the insulator's, and that for electrons is the insulator's conduction edge less the channel's. By our own rule, the glass's valence edge passes over one filled level for every 20 anions, which in oxides usually puts it 0.2 to 0.7 eV under the highest, and with nitrogen can put it further. Its conduction edge passes over up to as many empty levels that are spread over fewer than ten atoms.", "run_times": ["r²SCAN and HSE06 on the channel's crystal in our DFT code (8 atoms): 26 s on 16 vCPUs (Intel Xeon).", "melt, quench and vibrations of the glass with PET-MAD, 6 runs (115 atoms): 2,824 to 3,117 s each on 4 vCPUs (AMD EPYC).", "r²SCAN relaxation of the glass in our DFT code, 6 runs (115 atoms): 147 to 1,244 s each on 16 vCPUs (AMD EPYC, Intel Xeon).", "levels of the glass in our DFT code, once with HSE06 and twice with dielectric-dependent PBE0, 6 runs (115 atoms): 307 to 850 s each on 16 vCPUs (AMD EPYC, Intel Xeon).", "melt and quench of the insulator on the channel with PET-MAD, 10 runs (242 atoms): 612 to 1,762 s each on 16 vCPUs (AMD EPYC, Intel Xeon).", "r²SCAN relaxation of the stack in our DFT code, 10 runs (242 atoms): 184 to 852 s each on 16 vCPUs (AMD EPYC, Intel Xeon)."]}